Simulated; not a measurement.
{"formula": "PbBi4Te7", "space_group": "P-3m1", "property": "band gap", "method": {"name": "HSE06, without phonons or spin–orbit coupling, but for the values that name the coupling", "program": "dft", "known_error": "In our tests on 56 compounds of Tl, Pb or Bi, HSE06 without spin–orbit coupling missed the measured gap by 0.5 eV on average, and was usually too wide."}, "notes": ["The change that spin–orbit coupling makes to the gap is from HSE06 made self-consistent with it.", "The gap with the coupling is the one to compare with measurement.", "In our tests on 16 gaps under 4 eV, HSE06 with the coupling was 0.2 eV narrower than measured on average, and it can be 1 eV narrower in an ionic crystal.", "The remaining notes are on the crystal's structure and ground state.", "The ground state's two gaps alone don't show whether spin–orbit coupling has inverted the bands."], "caution": "Some of these results are doubtful; see the notes after them.", "structure": {"cell": {"a": 4.423, "c": 24.685}, "sites": [["Pb", "1a", 0, 0, 0], ["Bi", "2d", "1/3", "2/3", 0.1616], ["Bi", "2d", "1/3", "2/3", 0.4179], ["Te", "1b", 0, 0, 0.5], ["Te", "2c", 0, 0, 0.2299], ["Te", "2d", "1/3", "2/3", 0.651], ["Te", "2d", "1/3", "2/3", 0.9207]], "relaxed_in": "r²SCAN+rVV10", "starting_structure": "a calculated one from the Materials Project"}, "values": {"band_gap_eV": 0.87, "gap_type": "direct", "valence_top_at": "A", "conduction_bottom_at": "A", "least_direct_gap_eV": 0.87, "band_gap_with_spin_orbit_eV": 0.06, "least_direct_gap_with_spin_orbit_eV": 0.06}, "measured": ["Measured: band gap 0.2 eV."], "ground_state": {"method": "r²SCAN+rVV10", "program": "dft", "energy_above_hull_meV_per_atom": 1, "band_gap_eV": 0.71, "band_gap_with_spin_orbit_eV": 0.06, "magnetic_order": "none"}, "notes_on_the_results": {"notes": ["In so narrow a gap the coupling may have inverted the bands, which this calculation doesn't check."]}, "run_times": {"this_property": ["HSE06 single point with band energies, 3 runs (12 atoms, bands at 3 k-points): from 18 s (16 k-points) to 36 s (36 k-points) on 16 vCPUs (AMD EPYC), summing to 81 s.", "HSE06+SOC single point with band energies, 5 runs (12 atoms, 25 k-points): from 6.5 min (bands at 1 k-point) to 17 min (bands at 9 k-points) on 16 vCPUs (AMD EPYC), summing to 51 min.", "Together these used 14 vCPU-hours."]}}